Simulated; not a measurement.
{"formula": "CuInSeS", "space_group": "I2_12_12_1", "property": "Bader charges", "method": {"name": "r²SCAN, with Bader's analysis of the density", "program": "our DFT code", "known_error": "In our tests on over 100 crystals, our DFT code's and VASP's mean charges of an element differed by 0.01 e in the median, and by about 0.3 e at most, in perchlorates, where our DFT code's match a calculation with all the electrons."}, "notes": ["A Bader charge is not an oxidation state: in a salt it's usually smaller, and in an alloy it also counts how the atoms share the space.", "Our own script averages the atoms' charges, and gives any maximum of the density on a bond between two like atoms of a non-metal or metalloid to those atoms.", "The remaining notes are on the crystal's structure and ground state.", "r²SCAN puts Cu's and Ag's filled d levels too high, so such a compound's gap is typically 0.6 to 1.1 eV too narrow, and can close."], "values": {"mean_charges_e": {"Cu": 0.48, "In": 1.2, "Se": -0.76, "S": -0.91}, "mean_basin_volumes_Å3": {"Cu": 14.9, "In": 20.0, "Se": 30.0, "S": 26.4}}, "structure": {"cell": {"a": 5.653, "b": 5.663, "c": 11.411}, "sites": [["Cu", "4c", 0, 0.25, 0.14], ["In", "4c", 0, 0.25, 0.6274], ["Se", "4b", 0.25, 0.4639, 0], ["S", "4a", 0.2275, 0, 0.25]], "relaxed_in": "r²SCAN", "starting_structure": "a calculated one from the Materials Project"}, "ground_state": {"method": "r²SCAN", "program": "our DFT code", "energy_above_hull_meV_per_atom": 5, "magnetic_order": "none"}, "run_times": {"this_property": ["Our DFT code, r²SCAN single point with Bader charges (8 atoms, 200 k-points): 26 s on 4 vCPUs (Intel Xeon)."]}}